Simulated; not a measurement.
{"formula": "Pt4AuZn10", "space_group": "R-3m", "property": "relaxed structure and formation energy", "method": {"name": "r²SCAN", "program": "our DFT code", "known_error": "On alloys and other crystals with few anions or none in our tests, it missed measured formation enthalpies by 0.05 eV per atom and volumes by 1.5% on average. Its competing phases and elements may have used any of our builds. Put on one zero, their energies agreed within 0.13 meV per atom in nine of ten, but about one magnetic run in fifty ended in another state."}, "notes": ["A learned potential took the relaxation's first steps, and DFT finished it. No distortion of lower symmetry was looked for, except any that an order of spins or orbitals brings, so the crystal may be unstable against one.", "The values with spin–orbit coupling rest on a further run, with no atom moved. All the others leave it out. In our tests on six compounds, our DFT code and VASP differed by 0.01 eV per atom on average in the coupling's effect on the formation energy.", "The hull is built from a list of measured and predicted phases of these elements, in the same method. Most of those were relaxed by a learned potential and then loosely by DFT, which in a few left the potential's cell as it was.", "In our tests the cohesive energies of 22 transition metals missed by 0.4 eV per atom on average, and a compound carries its elements' errors in proportion.", "The states at the Fermi level are averaged over about 0.1 eV.", "A label such as Pt1 counts that element's sites, in the structure's order.", "The formation energy is relative to fcc Pt, fcc Au and hcp Zn.", "Our list of phases has no other structure of this formula, so none was compared."], "values": {"formation_energy_eV_per_atom": -0.358, "energy_above_hull_meV_per_atom": 97, "cohesive_energy_eV_per_atom": 3.08, "band_gap_eV": 0.0, "states_at_fermi_level_per_eV_per_atom": 0.27, "unenhanced_sommerfeld_coefficient_mJ_per_K2_per_mol_of_atoms": 0.64, "density_g_per_cm3": 10.42, "volume_Å3_per_atom": 17.33, "magnetic_order": "none", "formation_energy_with_spin_orbit_eV_per_atom": -0.339, "band_gap_with_spin_orbit_eV": 0.0, "states_at_fermi_level_with_spin_orbit_per_eV_per_atom": 0.27, "dimensions_of_bonding": 3, "is_polar": false, "nearest_neighbours_Å": {"Pt–Zn": 2.51, "Au–Zn": 2.6}, "neighbours": {"Pt1 and Pt2": "8 Zn at 2.51 to 2.56 Å [cube]", "Au": "8 Zn (6 at 2.60 and 2 at 2.67 Å) [cube]", "Zn1": "3 Pt at 2.55 Å, 1 Au at 2.67 Å and 6 Zn (3 at 2.89 and 3 at 3.00 Å)", "Zn2, Zn3 and Zn5": "4 Pt at 2.55 to 2.56 Å and 6 Zn at 2.89 to 3.01 Å", "Zn4": "1 Pt at 2.51 Å, 3 Au at 2.60 Å and 6 Zn (3 at 3.00 and 3 at 3.05 Å)"}, "lowest_mixture_of_other_formulas": [{"formula": "PtZn2", "space_group": "Cmcm", "share_of_atoms": 0.6, "formation_energy_eV_per_atom": -0.512, "structure_is_from": "Alexandria"}, {"formula": "PtZn3", "space_group": "I4/mmm", "share_of_atoms": 0.267, "formation_energy_eV_per_atom": -0.441, "structure_is_from": "the Materials Project"}, {"formula": "AuZn", "space_group": "P2_13", "share_of_atoms": 0.133, "formation_energy_eV_per_atom": -0.232, "structure_is_by_analogy": true}], "energy_above_that_mixture_meV_per_atom": 97}, "structure": {"cell": {"a": 4.216, "c": 50.668}, "sites": [["Pt", "6c", 0, 0, 0.1998], ["Pt", "6c", 0, 0, 0.401], ["Au", "3a", 0, 0, 0], ["Zn", "6c", 0, 0, 0.0527], ["Zn", "6c", 0, 0, 0.1495], ["Zn", "6c", 0, 0, 0.25], ["Zn", "6c", 0, 0, 0.3514], ["Zn", "6c", 0, 0, 0.4515]], "relaxed_in": "r²SCAN", "before_relaxation": {"source": "a calculated one from the Alexandria database", "space_group": "R-3m", "cell": {"a": 4.243, "c": 52.083}, "sites": [["Pt", "6c", 0, 0, 0.1996], ["Pt", "6c", 0, 0, 0.4013], ["Au", "3a", 0, 0, 0], ["Zn", "6c", 0, 0, 0.0522], ["Zn", "6c", 0, 0, 0.1499], ["Zn", "6c", 0, 0, 0.2492], ["Zn", "6c", 0, 0, 0.3524], ["Zn", "6c", 0, 0, 0.4511]]}}, "notes_on_the_results": {"notes": ["The AuZn in the mixture lies 10 meV per atom below a measured form, which is in space group Pm-3m (COD 1510322).", "No lower state came from starting with parallel spins."]}, "run_times": {"relaxation_and_ground_state": ["The learned potential PET-MAD, first guess at the structure, which DFT may not use (15 atoms): 12 s on 4 vCPUs (AMD EPYC).", "Our DFT code, r²SCAN single point, 3 runs (15 atoms): from 18 s (169 k-points, light settings) to 35 s (361 k-points) on 4 vCPUs (Intel Xeon), summing to 72 s.", "Our DFT code, r²SCAN single point, 2 runs (15 atoms, 169 k-points, spin-polarised, light settings): 8 to 12 s each on 16 vCPUs (Intel Xeon).", "Our DFT code, r²SCAN relaxation, 2 runs (15 atoms, 5 steps): 13 s (196 k-points) and 26 s (361 k-points) on 16 vCPUs (Intel Xeon).", "Our DFT code, r²SCAN single point with band energies (15 atoms, 196 k-points, bands at 111 k-points): 9 s on 16 vCPUs (AMD EPYC).", "Our DFT code, r²SCAN single point with density of states (15 atoms, 100 k-points, 800-point k-mesh for the density of states): 13 s on 16 vCPUs (Intel Xeon).", "Our DFT code, r²SCAN+SOC single point with density of states (15 atoms, 100 k-points, 800-point k-mesh for the density of states): 33 s on 16 vCPUs (Intel Xeon).", "Together these used 36 vCPU-minutes."]}}